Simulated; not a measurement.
{"formula": "ScTaS4", "space_group": "C2/m", "property": "effective masses", "method": {"name": "r²SCAN+rVV10 without spin–orbit coupling or phonons, as the bare bands' conductivity masses, averaged over each edge's carriers at 300 K", "program": "The DFT code and BoltzTraP2 26.3.1"}, "notes": ["The layers lie in the bc plane.", "A carrier's mass is the harmonic mean over directions.", "The distance to the next band is the least at one k-point, among the states within 0.1 eV of the edge.", "Spin–orbit coupling on its heavy atoms can change the masses markedly."], "caution": "Some of these results are doubtful; see the notes after them.", "values": {"electron_mass_mₑ": 0.37, "electron_masses_by_direction_mₑ": {"along b": 0.15, "at 30° from [101]": 0.85, "at 13° from [10−1]": 4.5}, "electron_mass_within_layers_mₑ": 0.28, "electron_density_of_states_mass_mₑ": 0.64, "effective_density_of_conduction_states_at_300_K_per_cm3": 1.3e+19, "conduction_bottom_at": "Γ", "distance_to_the_next_conduction_band_eV": 1.17, "hole_mass_mₑ": 0.65, "hole_masses_by_direction_mₑ": {"at 3° from the normal to the bc plane": 0.32, "along b": 1.1, "at 3° from c": 1.7}, "hole_mass_within_layers_mₑ": 1.3, "hole_density_of_states_mass_mₑ": 2.3, "effective_density_of_valence_states_at_300_K_per_cm3": 8.6e+19, "valence_top_at": "Γ", "distance_to_the_next_valence_band_eV": 0.0}, "structure": {"cell": {"a": 13.129, "b": 3.543, "c": 6.21, "beta": 118.15}, "sites": [["Sc", "2a", 0, 0, 0], ["Ta", "2d", 0, 0.5, 0.5], ["S", "4i", 0.1239, 0, 0.7782], ["S", "4i", 0.3781, 0, 0.6947]], "relaxed_in": "r²SCAN+rVV10", "starting_structure": "a calculated one from the Alexandria database"}, "ground_state": {"method": "r²SCAN+rVV10", "program": "dft", "energy_above_hull_meV_per_atom": 20, "magnetic_order": "none"}, "notes_on_the_results": {"notes": ["The gap of these bands, 0.24 eV, is well under HSE06's with spin–orbit coupling, 0.61, so a light band's mass is probably too light.", "The remaining notes are on the crystal's structure and ground state.", "In r²SCAN+rVV10, a gap as narrow as this crystal's is often half the real one, or less."], "on_the_method": {"known_error": "These bands' gap is far from HSE06's, which our tests don't cover, and a light band's mass can then be off by a factor of two or more."}}, "run_times": {"this_property": ["r²SCAN+rVV10 single point with band energies (6 atoms, 200 k-points, bands at 112 k-points): 11 s on 4 vCPUs (AMD EPYC).", "r²SCAN+rVV10 single point with band energies, 4 runs (6 atoms, 200 k-points): from 6 s (bands at 320 k-points) to 9 s (bands at 256 k-points) on 16 vCPUs (AMD EPYC), summing to 29 s.", "BoltzTraP2, band interpolation and Boltzmann transport (6 atoms, 4 bands, 621 irreducible k-points): 7 s on 4 vCPUs (Intel Xeon).", "Together these used 8.9 vCPU-minutes."]}}